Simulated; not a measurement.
{"formula": "CdAlSbTe", "space_group": "R3m", "property": "point defect", "of": {"defect": "Li on Cd's site"}, "method": {"name": "r²SCAN+rVV10 supercell at one k-point, searched from several starting structures in PBEsol, corrected for its size, and set against HSE06's band edges", "program": "VASP 6.6.1, with our DFT code for the band edges and the permittivity, and pydefect 0.10.1 for the correction", "known_error": "Twenty-four acceptors' levels were 0.26 eV from measured ones on average, and mostly too deep; formation energies were 0.5 eV off for Schottky and Frenkel pairs, nearly all in halides, and a like calculation of neutral oxygen vacancies was 0.8 eV off."}, "notes": ["Charges from +1 to −1 were calculated, in a supercell of 48 atoms whose images lie 11.8 Å apart. There, at one mean-value k-point, away from Γ, VASP relaxed eight defect structures with PBEsol, and then, with r²SCAN+rVV10, the best at each charge that the defect held. A relaxation stops, often at its first step in the second functional, once it is predicted to gain under 4 meV more in the first or 8 meV in the second, and that gain is counted. One that runs out of steps may have up to 50 meV left. The size correction (after Kumagai and Oba) uses a static permittivity of 11.0 to 11.6 by axis.", "Only the nearest neighbours are listed, so longer bonds may be left out.", "The remaining notes are on the crystal's structure and ground state.", "The gap in r²SCAN+rVV10 is typically 20 to 30% too narrow, by our tests.", "With spin–orbit coupling a gap in r²SCAN+rVV10 is usually too narrow, so it needn't be nearer the real one than the gap without."], "values": {"host_band_gap_eV": 1.78, "stable_charges": [0, -1], "transition_levels": [{"charges": "0/-1", "above_valence_band_eV": 0.05, "below_conduction_band_eV": 1.73, "kind": "shallow acceptor"}], "formation_energy_with_fermi_level_at_valence_band_top_eV": {"0": 1.11, "-1": 1.16}, "formation_energy_with_fermi_level_in_mid_gap_eV": 0.27, "growth_for_these_energies": {"favours_the_defect": "most", "chemical_potentials_from_elements_at_0_K_eV": {"Li": -1.41, "Cd": -0.33}, "in_equilibrium_with": ["the phases into which the crystal would decompose, in its place", "elemental Sb", "solid AlSb from the Materials Project", "solid CdTe from the Materials Project", "solid Li₂Te from the Materials Project", "solid LiAlTe₂ from the Materials Project"]}}, "structure": {"cell": {"a": 4.44, "c": 22.177}, "sites": [["Cd", "3a", 0, 0, 0], ["Al", "3a", 0, 0, 0.4946], ["Sb", "3a", 0, 0, 0.1249], ["Te", "3a", 0, 0, 0.614]], "relaxed_in": "r²SCAN+rVV10", "starting_structure": "a calculated one from the Materials Project"}, "ground_state": {"method": "r²SCAN+rVV10", "program": "our DFT code", "energy_above_hull_meV_per_atom": 15, "magnetic_order": "none"}, "notes_on_the_results": {"notes": ["Aligned by the mean electrostatic potential, HSE06's valence-band top lies 0.21 eV below r²SCAN+rVV10's, and its conduction-band bottom 0.08 eV above r²SCAN+rVV10's, whose gap is 1.49 eV with the supercell's settings. These values leave out spin–orbit coupling, which narrows the ground state's gap by 0.23 eV. Unless it is said below, a deep level stays put while those edges move, so its depth changes by that edge's shift.", "The level (0/−1) is shallow: no deeper state of its hole was found by a search that began in PBEsol, and a hydrogen-like model with a calculated band mass of 0.45 free-electron masses binds it by roughly 0.049 eV.", "At a charge of −1, it has 3 Te at 2.68 Å and 1 Sb at 2.71 Å, where Cd had 1 Sb at 2.77 Å and 3 Te at 2.82 Å.", "These energies put the crystal 15 meV per atom above its competing phases of other formulas, which is within the functional's error, so it is taken as level with them, which narrows the chemical potentials' range or fixes them.", "With the Fermi level less than 0.62 eV below the conduction-band bottom its energy is below zero, so it would form until it had pushed the Fermi level back."]}, "run_times": {"this_property": ["Our DFT code, r²SCAN single point, 2 runs (4 atoms): 2 s (75 k-points) and 7 s (338 k-points) on 4 vCPUs.", "Our DFT code, r²SCAN single point with band energies, 3 runs (4 atoms): from 3 s (75 k-points, bands at 3 k-points) to 14 s (196 k-points, bands at 4 k-points) on 4 vCPUs (AMD EPYC), summing to 23 s.", "Our DFT code, HSE06 single point with band energies (4 atoms, 75 k-points, bands at 1 k-point): 25 s on 16 vCPUs (AMD EPYC).", "Our DFT code, r²SCAN DFPT Γ-point phonons, permittivity and Born charges with their ground state (4 atoms, 108 k-points, 432-point k-mesh for the density and further k-points of its own for the field's response): 3.5 min on 4 vCPUs (Intel Xeon).", "pydefect, finite-size charge corrections, 7 runs: 2 s each on 4 vCPUs (Intel Xeon), summing to 14 s.", "Its runs, timed or not, include those on the perfect crystal, and any on an element, but not those behind its hull of competing phases."]}}